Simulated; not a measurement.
{"material": "amorphous Si₉₀H₁₀ at 2.199 g/cm³", "nominal_atomic_percent": {"H": 10.0, "Si": 90.0}, "how_its_cells_were_made": "Learned potentials (NEPs) cooled 6 melts of about 107 atoms (starting temperature 2100 to 2300 K) at 4.8 to 320 K/ps, at the stated density. Of several coolings of each, the amorphous one of lowest energy was annealed by the learned potential PET-MAD. The amorphous ones were 6 from NEP89. VASP, in r²SCAN+rVV10 without spin, then relaxed each glass's atoms at 0 K. Springs hindered gas molecules from forming while it was hot. The density is an input. So fast a quench leaves far more dangling bonds than a real film has, and the composition may really crystallise or unmix.", "cell": "Number 5 of 6. One cell's values scatter about the glass's.", "atoms_in_the_cell": {"H": 12, "Si": 99}, "structure": {"method": "A learned potential's quench, last relaxed in r²SCAN+rVV10 by our DFT code.", "cubic_cell_side_angstrom": 12.823, "positions_angstrom": {"H": [[6.76, 3.91, 0.56], [8.06, 4.95, 2.6], [5.48, 5.83, 5.99], [7.84, 2.28, 8.85], [6.19, 3.77, 7.0], [6.87, 1.8, 4.11], [8.67, 4.82, 12.63], [6.79, 4.24, 4.48], [8.37, 5.32, 9.14], [9.69, 6.4, 1.67], [6.67, 6.25, 7.71], [4.27, 4.5, 11.63]], "Si": [[11.96, 4.22, 6.24], [4.19, 2.66, 4.78], [8.25, 11.16, 1.22], [11.88, 6.53, 6.98], [1.8, 11.55, 9.9], [12.71, 1.2, 2.52], [6.57, 1.07, 11.21], [0.83, 7.44, 5.67], [1.42, 7.45, 1.5], [1.44, 2.25, 8.56], [11.83, 5.09, 0.36], [4.43, 1.8, 10.52], [10.93, 8.56, 3.83], [6.8, 9.02, 10.97], [7.74, 9.26, 5.06], [5.54, 11.92, 3.73], [3.64, 0.38, 4.35], [9.55, 6.43, 6.46], [10.89, 3.95, 4.2], [9.18, 10.86, 5.88], [2.02, 0.07, 2.72], [12.38, 7.35, 12.81], [11.33, 9.81, 5.79], [8.03, 6.48, 8.27], [11.15, 4.39, 9.53], [9.11, 2.24, 1.65], [2.27, 5.62, 6.27], [7.11, 0.48, 4.78], [2.08, 9.59, 6.06], [5.75, 1.09, 0.58], [5.72, 3.94, 3.46], [0.63, 3.7, 12.07], [10.52, 8.86, 9.59], [8.98, 7.42, 4.42], [11.87, 12.31, 8.05], [11.89, 0.18, 0.52], [0.36, 0.52, 9.68], [7.91, 0.83, 8.45], [6.8, 2.87, 1.64], [9.35, 4.17, 5.92], [4.55, 6.0, 3.1], [2.55, 12.58, 0.47], [5.96, 11.78, 1.48], [10.45, 3.11, 7.66], [8.3, 9.24, 12.77], [0.49, 0.05, 6.26], [4.08, 10.78, 0.4], [3.06, 5.73, 1.27], [5.16, 9.69, 7.71], [11.06, 10.58, 11.1], [5.16, 8.2, 2.45], [0.06, 7.21, 3.44], [2.07, 3.6, 4.94], [9.82, 3.91, 0.11], [4.51, 11.96, 7.65], [11.97, 9.91, 8.06], [12.39, 1.64, 11.6], [3.63, 3.07, 8.69], [2.32, 3.54, 0.86], [11.72, 6.8, 9.34], [0.54, 10.06, 11.25], [2.49, 5.21, 8.66], [6.4, 6.78, 11.76], [10.02, 0.79, 7.38], [4.23, 5.96, 11.98], [6.96, 7.65, 1.04], [5.14, 2.72, 6.92], [10.52, 1.8, 3.49], [3.59, 1.77, 12.73], [12.77, 11.27, 4.65], [1.58, 9.78, 8.36], [1.35, 10.67, 2.78], [0.68, 4.12, 9.72], [3.03, 9.18, 1.81], [9.51, 0.22, 0.47], [4.24, 8.75, 5.81], [8.23, 8.61, 9.16], [4.25, 6.45, 5.42], [3.64, 8.96, 9.45], [6.18, 0.64, 6.93], [10.71, 9.18, 0.13], [11.03, 12.15, 3.41], [4.78, 10.34, 11.0], [4.04, 12.33, 9.93], [10.38, 2.72, 11.04], [8.9, 0.9, 11.14], [8.39, 6.39, 2.41], [2.68, 12.03, 6.17], [1.01, 3.36, 2.83], [9.45, 0.29, 5.09], [0.6, 11.21, 0.51], [7.64, 12.05, 10.12], [2.91, 6.9, 10.26], [0.69, 2.39, 6.35], [10.21, 10.23, 2.26], [5.62, 9.65, 4.22], [0.69, 7.68, 10.76], [7.53, 9.87, 7.39], [12.23, 5.07, 2.67]]}}, "density": {"method": "It's an input.", "g_per_cm3": 2.2}, "pressure": {"method": "The static pressure at that density, in r²SCAN+rVV10 by our DFT code.", "known_error": "It was within 1.5 GPa of VASP's in 19 films. It depends on the quench, and isn't a prediction of a deposited film's stress.", "gpa": -0.2}, "thermal_conductivity": {"method": "Calculated by the harmonic theory of Allen and Feldman, in r²SCAN+rVV10 without spin, by our plane-wave PAW DFT code. That relaxed the cell's atoms again at its volume, to 0.003 eV/Å, and found its force constants by perturbation theory, at 500 eV and the k-point (¼, ¼, ¼). They were interpolated to 4×4×4 wavevectors. The long-ranged forces of the Born charges are left out in this cell, where the filled and empty levels at that k-point, which may be a defect's, lie within 0.5 eV, and the levels there are smeared by 0.05 eV. A mode's diffusivity sums its couplings to the others by the heat flux, and we gave that sum's delta function a Gaussian's standard deviation of 1 meV, which is four spacings of the lower half of the modes. The modes have Bose–Einstein statistics, and the structure is frozen at every temperature. Anharmonicity, the long free paths of sound waves, any electrons' heat and a film's interfaces are left out.", "known_error": "It failed its check, and can read far too low. For 17 films of silicon nitride, silicon and carbon at room temperature, it gave a median 0.7 of the measured value, and 0.4 to 1.0 for eight in ten. It told them apart no better than one constant does. Hydrogenated silicon came out at a third of the measured value, and a bulk diamond-like carbon at under a tenth. Three carbon films read 0.8 to 1.5 at room temperature, and 0.4 to 0.9 at 100 K.", "cautions": ["Some of these results are doubtful; see the notes after them."], "at_300_k_w_per_m_k": 0.646, "along_x_y_and_z_at_300_k_w_per_m_k": [0.66, 0.611, 0.667], "by_temperature_w_per_m_k": {"100 K": 0.395, "150 K": 0.513, "200 K": 0.581, "250 K": 0.621, "300 K": 0.646, "400 K": 0.674, "500 K": 0.688, "600 K": 0.696}, "notes_on_the_results": {"cautions": ["In this cell, halving or doubling the Gaussian changes the value at 100 K by 13%."]}}, "run_times": ["r²SCAN+rVV10 relaxation, perturbation theory and Allen–Feldman sums in our DFT code (111 atoms): 2,012 s on 16 vCPUs (AMD EPYC)."]}